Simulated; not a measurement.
{"material": "amorphous B₆₆N₂₆C₈ at 3.087 g/cm³", "nominal_atomic_percent": {"B": 66.0, "C": 8.0, "N": 26.0}, "how_its_cells_were_made": "Learned potentials (NEPs) cooled 6 melts of about 100 atoms (starting temperature 4000 to 4700 K) at 9 to 160 K/ps, at the stated density. Of several coolings of each, the amorphous one of lowest energy was annealed by the learned potential PET-MAD. The amorphous ones were 6 from NEP89. VASP, in r²SCAN+rVV10 without spin, then relaxed each glass's atoms at 0 K. Springs hindered gas molecules from forming while it was hot. The density is an input. So fast a quench leaves far more dangling bonds than a real film has, and the composition may really crystallise or unmix.", "cell": "Number 2 of 6. One cell's values scatter about the glass's.", "atoms_in_the_cell": {"B": 66, "C": 8, "N": 26}, "structure": {"method": "A learned potential's quench, last relaxed in r²SCAN+rVV10 by our DFT code.", "cubic_cell_side_angstrom": 8.579, "positions_angstrom": {"B": [[6.13, 4.79, 0.37], [2.67, 0.2, 3.7], [5.42, 3.4, 4.16], [0.35, 2.67, 1.94], [4.2, 5.89, 1.1], [2.93, 4.05, 1.94], [3.2, 8.52, 6.39], [6.73, 2.74, 7.29], [3.36, 6.76, 5.92], [1.76, 6.44, 7.13], [8.08, 5.93, 1.57], [3.98, 5.19, 8.11], [1.36, 6.2, 3.33], [1.48, 0.22, 6.26], [0.44, 1.67, 0.49], [5.59, 3.15, 6.07], [8.19, 2.77, 6.53], [5.95, 2.55, 0.14], [1.18, 4.79, 5.7], [6.26, 2.18, 1.96], [5.01, 7.47, 4.06], [3.56, 7.56, 8.1], [2.65, 3.92, 5.12], [5.37, 8.31, 6.5], [5.29, 5.87, 4.96], [2.28, 2.61, 3.98], [6.81, 0.66, 0.83], [7.28, 4.17, 6.32], [6.61, 6.74, 2.04], [2.29, 5.76, 4.86], [3.02, 6.16, 3.34], [1.76, 4.26, 8.15], [4.45, 2.0, 6.82], [1.0, 2.7, 7.9], [7.43, 7.47, 6.09], [0.95, 4.21, 2.01], [6.69, 0.98, 4.74], [4.22, 1.81, 2.34], [7.62, 1.21, 7.06], [0.68, 7.49, 4.19], [5.19, 4.81, 3.06], [4.42, 4.34, 5.15], [8.02, 0.05, 2.94], [5.44, 3.55, 1.4], [1.89, 6.34, 1.28], [1.72, 1.57, 1.67], [3.45, 2.6, 0.16], [5.96, 6.7, 8.14], [5.18, 0.55, 0.28], [5.74, 4.94, 6.27], [5.7, 0.59, 2.52], [3.38, 8.1, 1.97], [4.62, 1.22, 4.67], [0.71, 1.68, 6.43], [2.3, 0.25, 7.77], [8.0, 4.09, 3.68], [7.65, 2.43, 2.91], [7.5, 6.05, 3.83], [6.39, 3.61, 2.86], [0.85, 7.82, 2.38], [0.04, 3.53, 0.5], [1.22, 2.92, 5.31], [3.65, 3.4, 6.46], [8.54, 7.73, 8.3], [0.8, 1.41, 4.61], [8.03, 5.36, 7.54]], "C": [[2.05, 1.61, 0.04], [8.47, 3.97, 5.17], [4.89, 7.13, 5.61], [0.14, 5.26, 2.9], [7.99, 1.26, 3.9], [5.97, 6.09, 3.51], [7.45, 6.82, 7.51], [1.82, 2.95, 2.55]], "N": [[3.61, 7.54, 3.39], [6.86, 8.28, 2.07], [5.41, 5.28, 7.64], [5.04, 7.92, 7.94], [1.9, 4.85, 1.01], [8.04, 0.65, 8.52], [1.0, 5.21, 7.19], [3.47, 1.56, 3.76], [5.56, 0.26, 3.96], [1.52, 0.05, 4.71], [7.73, 4.78, 0.39], [4.33, 0.78, 6.06], [1.18, 7.78, 7.39], [3.19, 6.31, 7.37], [3.96, 3.06, 1.52], [3.25, 3.88, 7.83], [0.53, 7.01, 1.09], [3.2, 7.07, 0.97], [3.82, 5.17, 2.52], [5.75, 2.23, 4.89], [6.83, 0.27, 6.13], [8.0, 7.02, 4.79], [4.66, 1.85, 8.25], [2.01, 0.23, 2.31], [4.44, 0.49, 1.66], [5.7, 6.21, 1.0]]}}, "density": {"method": "It's an input.", "g_per_cm3": 3.09}, "pressure": {"method": "The static pressure at that density, in r²SCAN+rVV10 by our DFT code.", "known_error": "It was within 1.5 GPa of VASP's in 19 films. It depends on the quench, and isn't a prediction of a deposited film's stress.", "caution": "Some of these results are doubtful; see the notes after them.", "gpa": 17.7, "notes_on_the_results": {"caution": ["At this density the quenched network is strongly compressed, so the values below aren't those of a film that is free of stress."]}}, "thermal_conductivity": {"method": "Calculated by the harmonic theory of Allen and Feldman, in r²SCAN+rVV10 without spin, by our plane-wave PAW DFT code. That relaxed the cell's atoms again at its volume, to 0.003 eV/Å, and found its force constants by perturbation theory, at 500 eV and the k-point (¼, ¼, ¼). They were interpolated to 4×4×4 wavevectors, with the long-ranged forces of the Born charges. A mode's diffusivity sums its couplings to the others by the heat flux, and we gave that sum's delta function a Gaussian's standard deviation of 2.6 meV, which is four spacings of the lower half of the modes. The modes have Bose–Einstein statistics, and the structure is frozen at every temperature. Anharmonicity, the long free paths of sound waves, any electrons' heat and a film's interfaces are left out.", "known_error": "It failed its check, and can read far too low. For 17 films of silicon nitride, silicon and carbon at room temperature, it gave a median 0.7 of the measured value, and 0.4 to 1.0 for eight in ten. It told them apart no better than one constant does. Hydrogenated silicon came out at a third of the measured value, and a bulk diamond-like carbon at under a tenth. Three carbon films read 0.8 to 1.5 at room temperature, and 0.4 to 0.9 at 100 K.", "cautions": ["Some of these results are doubtful; see the notes after them."], "at_300_k_w_per_m_k": 2.27, "along_x_y_and_z_at_300_k_w_per_m_k": [2.37, 2.3, 2.15], "by_temperature_w_per_m_k": {"100 K": 0.493, "150 K": 0.982, "200 K": 1.48, "250 K": 1.91, "300 K": 2.27, "400 K": 2.79, "500 K": 3.13, "600 K": 3.34}, "notes_on_the_results": {"cautions": ["In this cell, halving or doubling the Gaussian changes the value at 300 K by 13%.", "In this cell, halving or doubling the Gaussian changes the value at 100 K by 41%."]}}, "dielectric_response": {"method": "Perturbation theory in r²SCAN+rVV10 by our DFT code, on a shifted 2×2×2 mesh, with the ions' part from the harmonic modes at Γ. One soft mode can dominate that part in a cell.", "known_error": "These weren't checked against measurements, and defect levels in a quenched cell's gap can inflate them. In 16 cells the electronic constant was a median 7% above that of a method in VASP, and the static one 11%.", "electronic_dielectric_constant": 9.75, "static_dielectric_constant": 15.6, "mean_born_charges_e": {"B": 1.12, "C": -1.93, "N": -2.26}}, "run_times": ["r²SCAN+rVV10 relaxation, perturbation theory with a field and Allen–Feldman sums in our DFT code (100 atoms): 310 s on 16 vCPUs (AMD EPYC)."]}